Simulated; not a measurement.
{"formula": "Sb2XeF14", "space_group": "P-1", "property": "band gap", "method": {"name": "HSE06, without phonons or spin–orbit coupling, but for the values that name the coupling", "program": "dft", "known_error": "In our tests on crystals of molecules or rare-gas atoms, HSE06's gap was 2 to 4.6 eV narrower than our G₀W₀'s and 3.8 narrower than one measured band gap, though 0.3 above one edge of absorption."}, "notes": ["HSE06's band edges were sought on its k-mesh, at points where the ground state's bands lie at or near their edges, and where its own levels pointed to a narrower gap. So a place that symmetry doesn't fix is usually taken from those bands, and is only rough.", "The change that spin–orbit coupling makes to the gap is from HSE06 made self-consistent with it.", "Coordinates of k are in the reciprocal axes of the conventional cell."], "structure": {"cell": {"a": 7.822, "b": 8.051, "c": 9.302, "alpha": 68.31, "beta": 87.85, "gamma": 65.14}, "sites": [["Sb", "2i", 0.0094, 0.1727, 0.2082], ["Sb", "2i", 0.3063, 0.1187, 0.7293], ["Xe", "2i", 0.3121, 0.5431, 0.2526], ["F", "2i", 0.0864, 0.2673, 0.801], ["F", "2i", 0.1317, 0.9721, 0.1319], ["F", "2i", 0.1585, 0.3056, 0.1223], ["F", "2i", 0.1595, 0.011, 0.4017], ["F", "2i", 0.1664, 0.6875, 0.9827], ["F", "2i", 0.1629, 0.9621, 0.7132], ["F", "2i", 0.1498, 0.6349, 0.7211], ["F", "2i", 0.1885, 0.2867, 0.5231], ["F", "2i", 0.2066, 0.6411, 0.4097], ["F", "2i", 0.3958, 0.9311, 0.9336], ["F", "2i", 0.4356, 0.2654, 0.7381], ["F", "2i", 0.4888, 0.3971, 0.1472], ["F", "2i", 0.5028, 0.9532, 0.6557], ["F", "2i", 0.4898, 0.6305, 0.5837]], "relaxed_in": "r²SCAN+rVV10", "starting_structure": "a measured one from the Crystallography Open Database"}, "values": {"band_gap_eV": 4.45, "gap_type": "indirect, but nearly direct", "valence_top_at": "zone-boundary point k = (0, 0, 0.5)", "conduction_bottom_at": "zone-boundary point k = (0.5, 0, −0.5)", "least_direct_gap_eV": 4.48, "least_direct_gap_at": "near k = (0.39, −0.04, 0.24)", "band_gap_with_spin_orbit_eV": 4.49, "least_direct_gap_with_spin_orbit_eV": 4.51}, "ground_state": {"method": "r²SCAN+rVV10", "program": "dft", "energy_above_hull_meV_per_atom": 12, "band_gap_eV": 3.12, "band_gap_with_spin_orbit_eV": 3.14, "magnetic_order": "none"}, "notes_on_the_results": {"notes": ["The remaining notes are on the crystal's structure and ground state.", "Its volume ends 9% smaller than in the measured structure from which it began. The calculation leaves out thermal and zero-point expansion."]}, "run_times": {"this_property": ["HSE06 single point with band energies, 2 runs (34 atoms): 72 s (12 k-points, bands at 7 k-points) and 84 s (8 k-points, bands at 3 k-points) on 16 vCPUs (Intel Xeon).", "HSE06+SOC single point with band energies (34 atoms, 8 k-points, bands at 3 k-points): 4.2 min on 32 vCPUs (Intel Xeon).", "Together these used 2.9 vCPU-hours."]}}